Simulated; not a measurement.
{"formula": "Na3Np2TiS6", "space_group": "C2/m", "property": "magnetic ordering temperature, exchange couplings and magnons", "method": {"name": "r²SCAN linear response, with a classical Monte Carlo", "program": "The DFT code and UppASD 6.0.2", "known_error": "On insulators it came within a fifth of the measured ordering temperature for 10 of 16 in our first test, but within a quarter for only 3 of 11 in a second, where it gave 0.5 to 5 times the measured one."}, "notes": ["These values belong to the calculated collinear order, which may well not be the real one, and another order would have others.", "The spins are turned slightly, with all the electrons free to relax, and the energy is mapped on E = −Σ J e·e over pairs of unit vectors, so a positive J favours parallel spins.", "The response is on a k-mesh of 224 points, with 252 empty bands and a smearing of 0.1 eV.", "The Curie–Weiss temperature is much rougher than an ordering temperature, and can have the wrong sign where couplings compete.", "The remaining notes are on the crystal's structure and ground state.", "A partly filled 5f shell has several states in r²SCAN, and a calculation can end in one that is up to 0.1 eV per atom above the lowest, with another gap and another ranking of the magnetic orders.", "The ground state's moments on neptunium are the spins alone, without the orbital moments that spin–orbit coupling brings. The real moments on neptunium, and their order, may be quite different, or they may vanish.", "r²SCAN puts the filled 5f levels of neptunium too high and the empty ones too low, so the real gap may be much wider than r²SCAN's.", "r²SCAN can choose the wrong magnetic order, or give one to a crystal that really has none."], "caution": "Some of these results are doubtful; see the notes after them.", "values": {"curie_temperature_K": null}, "structure": {"cell": {"a": 6.8, "b": 11.839, "c": 7.026, "beta": 109.16}, "sites": [["Na", "2a", 0, 0, 0], ["Na", "4g", 0, 0.3336, 0], ["Np", "4h", 0, 0.1651, 0.5], ["Ti", "2d", 0, 0.5, 0.5], ["S", "4i", 0.263, 0, 0.7257], ["S", "8j", 0.2289, 0.3452, 0.7253]], "relaxed_in": "r²SCAN", "starting_structure": "a calculated one from the Alexandria database"}, "ground_state": {"method": "r²SCAN", "program": "dft", "energy_above_hull_meV_per_atom": 29, "magnetic_order": "ferromagnetic", "kind_of_order_is_decided_in_this_method": false}, "notes_on_the_results": {"notes": ["Because of the f moments of Np, none of the figures below is given as a value.", "In this calculation it has a gap of only 0.07 eV. That is judged on a k-mesh, between whose points so narrow a gap may close. Its spins are Np 3.91 and Ti 1.16 μB, with what they induce around them. Spin–orbit coupling is left out, and the functional describes the f moments of Np badly, so what follows may be far from the truth.", "The chief couplings in meV, each with the first atom's number of such neighbours: Np–Np +7.1 (1 at 3.91 Å), +6.9 (1 at 3.95 Å), +2.6 (1 at 3.95 Å), −0.37 (4 at 6.83 Å); Np–Ti +8.9 (2 at 3.92 Å), +9.3 (1 at 3.96 Å), +0.07 (1 at 7.00 Å), +0.02 (1 at 7.00 Å), +0.3 to +0.6 (3 at 7.87 Å). They are chosen by strength, number and nearness, and the strongest left out is Np–Np −0.5 (1 at 7.93 Å).", "All of one atom's couplings add up to: Np +42.1, Ti +56.0 meV. The model fades them out between 7 and 14 Å, and each sum is of the faded ones, though the chief couplings are given whole. Pairs that the crystal's symmetry relates have different couplings in this order, which no Heisenberg model on a rigid lattice would give. One cause may be that the order strains the cell, so that the pairs' lengths differ from those listed by up to 0.04 Å. The couplings are therefore averaged for all but the magnons, and then add up to: Np +42.1, Ti +56.0 meV.", "In the model this order is stable against every small turn, so no spiral, canting or other order lies lower.", "In a classical Monte Carlo (UppASD) it orders at 91 K, against 183 K in mean field. In one direction its order has next to no stiffness, since its layers or chains are hardly coupled or since couplings cancel, and a lone layer or chain of such spins never quite orders. So the Monte Carlo's figure is only an estimate: the temperature at which the order spreads across the finite sample that was simulated, or across one of its layers. Whether and where the real crystal orders would depend on its anisotropy and on quantum fluctuations, which are left out. The Curie–Weiss temperature is +113 K for these classical spins.", "Magnons, by UppASD's linear spin-wave theory without anisotropy: their band is 113 meV wide, and the stiffness D of ħω = Dq² is 32 meV Å², the geometric mean of three principal values that run from 2.5 to 130. That is an exchange stiffness A of 0.44 pJ/m.", "With the same couplings, quantum spins that all had one S would have mean-field and Curie–Weiss temperatures (S + 1)/S times as large as these classical ones. But the model's moments differ in size, and if the real spins do too, no such factor holds.", "The remaining notes are on the crystal's structure and ground state.", "The magnetic order is undecided, since an order that lay near or below parallel spins in rougher runs has no final run on this structure.", "The gap depends on the magnetic order: on the k-points of the final runs in r²SCAN, an order with opposed spins at +16.8 meV per Np or Ti atom has a gap of about 0.4 eV, where the given order has none.", "A distortion to a lower symmetry strains the crystal by up to 0.5% and shifts atoms by up to 0.04 Å, which is averaged out in the structure that is given."]}, "run_times": {"this_property": ["r²SCAN single point (24 atoms, 32 k-points, spin-polarised, light settings): 1.7 min on 16 vCPUs (Intel Xeon).", "r²SCAN single point with exchange couplings (24 atoms, 224 k-points, spin-polarised): 2.3 h on 32 vCPUs (Intel Xeon).", "UppASD, classical Heisenberg Monte Carlo temperature scan with the model's ground state and spin waves (6 spins and 364 couplings per cell, supercells of some thousands of spins): 37 s on 16 vCPUs (AMD EPYC).", "Together these used 74 vCPU-hours."]}}